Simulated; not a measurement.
{"formula": "Cs5S3", "space_group": "I4/m", "property": "relaxed structure and formation energy", "method": {"name": "r²SCAN+rVV10", "program": "dft"}, "notes": ["A learned potential took the relaxation's first steps, and DFT finished it. No distortion of lower symmetry was looked for, except any that an order of spins or orbitals brings, so the crystal may be unstable against one.", "The hull is built from a list of measured and predicted phases of these elements, in the same method. Most of those were relaxed by a learned potential and then loosely by DFT, which in a few left the potential's cell as it was.", "A label such as Cs1 counts that element's sites, in the structure's order.", "The formation energy is relative to bcc Cs and orthorhombic S₈.", "Our list of phases has no other structure of this formula, so none was compared.", "The gap in r²SCAN+rVV10 is typically 20 to 30% too narrow, by our tests."], "values": {"formation_energy_eV_per_atom": -1.237, "energy_above_hull_meV_per_atom": 12, "cohesive_energy_eV_per_atom": 2.88, "band_gap_eV": 1.61, "gap_is_direct": false, "least_direct_gap_eV": 1.62, "density_g_per_cm3": 4.26, "volume_Å3_per_atom": 37.08, "magnetic_order": "none", "dimensions_of_bonding": 3, "is_polar": false, "nearest_neighbours_Å": {"S–S": 2.13, "Cs–Cs": 3.31, "Cs–S": 3.39}, "neighbours": {"Cs1": "6 Cs (2 at 3.31 and 4 at 4.17 Å) and 4 S at 3.39 Å [CsS₄ tetrahedron, angles 104 to 122°]", "Cs2": "6 S at 3.51 to 3.93 Å and 1 Cs at 3.69 Å", "Cs3": "6 S at 3.47 to 3.73 Å and 7 Cs at 3.69 to 4.17 Å", "S1": "1 S at 2.13 Å and 8 Cs (4 at 3.47 and 4 at 3.74 Å)", "S2": "10 Cs at 3.39 to 3.93 Å"}, "lowest_mixture_of_other_formulas": [{"formula": "Cs2S", "space_group": "Pnma", "share_of_atoms": 0.75, "formation_energy_eV_per_atom": -1.279, "structure_is_from": "the Materials Project"}, {"formula": "Cs2S2", "space_group": "Pbam", "share_of_atoms": 0.25, "formation_energy_eV_per_atom": -1.16, "structure_is_by_analogy": true}], "energy_above_that_mixture_meV_per_atom": 12}, "structure": {"cell": {"a": 13.397, "c": 6.61}, "sites": [["Cs", "4d", 0, 0.5, 0.25], ["Cs", "8h", 0.0843, 0.2069, 0], ["Cs", "8h", 0.2713, 0.4088, 0], ["S", "4e", 0, 0, 0.3391], ["S", "8h", 0.1537, 0.6588, 0]], "relaxed_in": "r²SCAN+rVV10", "before_relaxation": {"source": "a guess, made by putting other elements into another crystal's structure, and relaxing or resizing it with learned potentials", "space_group": "I4/m", "cell": {"a": 13.549, "c": 6.678}, "sites": [["Cs", "4d", 0, 0.5, 0.25], ["Cs", "8h", 0.0851, 0.206, 0], ["Cs", "8h", 0.2712, 0.4088, 0], ["S", "4e", 0, 0, 0.3401], ["S", "8h", 0.153, 0.6602, 0]]}}, "notes_on_the_results": {"notes": ["The Cs₂S₂ in the mixture lies 13 meV per atom below a measured form, which is in space group Immm (COD 1529661).", "The relaxed crystal is itself among the listed phases, one built by analogy with a form of Cs₅Te₃.", "No moments survive from a start with parallel spins.", "The band gap is indirect, from a point near k = (1, 0, 0.37) to the zone-boundary point k = (0.5, 0.5, 0.5). The least direct gap lies at a point near k = (0, 0, 0.51). Here k is in the reciprocal axes of the conventional cell."], "on_the_method": {"known_error": "On compounds with a large volume per atom in our tests, it missed measured formation enthalpies by 0.06 eV per atom and volumes by 1.7% on average. Its competing phases and elements may have used any of our builds. Put on one zero, their energies agreed within 0.13 meV per atom in nine of ten, but about one magnetic run in fifty ended in another state."}}, "run_times": {"relaxation_and_ground_state": ["The learned potential PET-MAD, first guess at the structure, which DFT may not use (16 atoms): 8 s on 4 vCPUs (Intel Xeon).", "r²SCAN+rVV10 single point (16 atoms, 24 k-points, spin-polarised): 31 s on 4 vCPUs (Intel Xeon).", "r²SCAN+rVV10 relaxation, 2 runs (16 atoms): 9 s (24 k-points, 7 steps) and 11 s (81 k-points, 2 steps) on 16 vCPUs (Intel Xeon).", "r²SCAN+rVV10 single point with band energies, 2 runs (16 atoms, 24 k-points): 14 s (bands at 31 k-points) and 15 s (bands at 40 k-points) on 16 vCPUs (Intel Xeon).", "Together these used 16 vCPU-minutes."]}}